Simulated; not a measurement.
{"formula": "KCl", "space_group": "Fm-3m", "property": "Seebeck coefficient against doping and temperature", "of": {"carriers": "holes"}, "method": {"name": "Boltzmann equation at a constant relaxation time, on HSE06's bands with spin–orbit coupling, as our own script fitted them to its levels and r²SCAN's", "program": "The DFT code and BoltzTraP2 26.3.1", "known_error": "In our only tests with gaps over 1 eV in r²SCAN, on three oxides and TiCoSb, whose gaps reach 2.2 eV, it fell short of all 14 measured coefficients, typically by a third."}, "notes": ["BoltzTraP2 interpolated the bands from 55 k-points that symmetry leaves distinct, and misses further points near the edges by about 1 meV.", "Each mass is that of one parabolic band with as many holes and the same conductivity or Seebeck coefficient.", "While one sign of carrier conducts, the coefficient depends on how the relaxation time changes with energy, and not on its length. The second set of values has scattering in proportion to the density of states, which in doped crystals missed measurements by more, nearly always falling short, and sometimes had the wrong sign.", "Doping only moves the Fermi level in the static crystal's bands, which is crude at 10²¹ per cm³. Phonon drag and polarons are left out, and whether the crystal can be so doped or so heated isn't calculated.", "The remaining notes are on the crystal's structure and ground state.", "The gap of a halide in r²SCAN+rVV10 is typically 25 to 35% too narrow, by our tests."], "caution": "Some of these results are doubtful; see the notes after them.", "values": {"net_doping_per_cm3": [1e+18, 1e+19, 1e+20, 1e+21], "seebeck_coefficient_microvolt_per_K": {"300 K": [686, 488, 294, 131], "600 K": [808, 610, 413, 229], "900 K": [876, 678, 480, 287]}, "seebeck_coefficient_with_scattering_by_density_of_states_microvolt_per_K": {"300 K": [617, 420, 226, 66], "600 K": [718, 520, 324, 139], "900 K": [787, 589, 392, 201]}, "conductivity_over_relaxation_time_1e18_per_ohm_m_s": {"300 K": [0.0084, 0.084, 0.83, 7.3], "600 K": [0.0065, 0.065, 0.65, 6.0], "900 K": [0.005, 0.05, 0.5, 4.8]}, "fermi_level_below_the_valence_band_top_eV": {"300 K": [-0.14, -0.08, -0.02, 0.06], "600 K": [-0.35, -0.23, -0.11, 0.02], "900 K": [-0.6, -0.42, -0.24, -0.05]}, "conductivity_mass_in_electron_masses": {"300 K": [3.3, 3.3, 3.4, 3.9], "600 K": [4.3, 4.3, 4.4, 4.7], "900 K": [5.6, 5.6, 5.6, 5.9]}, "seebeck_mass_in_electron_masses": {"300 K": [4.5, 4.5, 4.5, 5.1], "600 K": [5.7, 5.7, 5.8, 6.2], "900 K": [6.4, 6.4, 6.5, 6.6]}, "highest_power_factor_over_relaxation_time_1e10_W_per_m_K2_s": {"300 K": 13, "600 K": 32, "900 K": 40}, "doping_at_that_power_factor_per_cm3": {"300 K": 1e+21, "600 K": 1e+21, "900 K": 1e+21}, "seebeck_coefficient_at_that_power_factor_microvolt_per_K": {"300 K": 131, "600 K": 229, "900 K": 287}, "gap_of_these_bands_eV": 6.56}, "structure": {"cell": {"a": 6.235}, "sites": [["K", "4a", 0, 0, 0], ["Cl", "4b", 0.5, 0.5, 0.5]], "relaxed_in": "r²SCAN+rVV10", "starting_structure": "a measured one from the Crystallography Open Database"}, "ground_state": {"method": "r²SCAN+rVV10", "program": "dft", "energy_above_hull_meV_per_atom": 0, "magnetic_order": "none"}, "notes_on_the_results": {"notes": ["The bands are r²SCAN's, corrected by a fit to HSE06's own levels at 58 k-points. Near the edges the fit misses a point that is left out of it by about 1 meV, on average.", "The bands have a gap of 6.56 eV, against a gap of 5.89 eV in r²SCAN with spin–orbit coupling.", "Within 0.3 eV of their top, the valence bands have maxima at Γ (one valley, shared by 2 bands) and at Γ (one valley, 0.13 eV lower).", "The highest power factor is sought among the dopings of 10¹⁷ to 10²¹ per cm³ that give the coefficient the carriers' own sign, and leave the Fermi level within 0.5 eV of the gap. At 300, 600 and 900 K it is still rising at one of those limits.", "The remaining notes are on the crystal's structure and ground state.", "Learned potentials relaxed some other structures of this formula and put them higher, and DFT didn't calculate them, so one may still be lower."]}, "run_times": {"this_property": ["r²SCAN single point, 2 runs (2 atoms): 4 s (5×5×5 k-mesh) and 5 s (9×9×9 k-mesh) on 4 vCPUs (AMD EPYC).", "r²SCAN single point with band energies, 2 runs (2 atoms, 5×5×5 k-mesh): 4 s (bands at 45 k-points) and 4 s (bands at 2 k-points) on 4 vCPUs (AMD EPYC).", "r²SCAN+SOC single point with band energies, 4 runs (2 atoms, 5×5×5 k-mesh): from 6 s (bands at 10 k-points) to 8 s (bands at 35 k-points) on 4 vCPUs (Intel Xeon), summing to 27 s.", "Gaussian-process model of a hybrid's correction to the bands, 3 runs: 1 to 2 s each on 4 vCPUs (AMD EPYC), summing to 5 s.", "HSE06+SOC single point with band energies, 2 runs (2 atoms, 5×5×5 k-mesh, light settings): 12 s (bands at 20 k-points) and 18 s (bands at 28 k-points) on 16 vCPUs (Intel Xeon).", "BoltzTraP2, band interpolation and Boltzmann transport (2 atoms, 4 bands, 55 irreducible k-points): 9 s on 4 vCPUs (AMD EPYC).", "BoltzTraP2, band interpolation and search for valleys (2 atoms, 4 bands, 55 irreducible k-points): 5 s on 4 vCPUs (AMD EPYC).", "Together these used 12 vCPU-minutes."]}}